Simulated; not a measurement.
{"formula": "CsAs2Se3", "space_group": "Pnma", "property": "spin–orbit splittings at the band edges", "method": {"name": "r²SCAN with spin–orbit coupling", "program": "dft", "known_error": "In our tests on 11 semiconductors with no atom heavier than tellurium, r²SCAN's split-off energies were typically 5% under the measured ones (in Carrier and Wei, arXiv:cond-mat/0403409), while its gaps are usually too narrow, and its spin splittings have had only one test against measurement (Sakano et al., arXiv:1205.3005)."}, "notes": ["The bands, and so the gap, were made self-consistent with spin–orbit coupling, with no atom moved.", "The crystal has an inversion, which with time reversal keeps every level twofold, so no band's spins are split.", "Coordinates of k are in the reciprocal axes of the conventional cell.", "The remaining notes are on the crystal's structure and ground state.", "The gap in r²SCAN+rVV10 is typically 20 to 30% too narrow, by our tests."], "structure": {"cell": {"a": 14.734, "b": 7.474, "c": 13.357}, "sites": [["Cs", "4c", 0.0808, 0.25, 0.0964], ["Cs", "4c", 0.4061, 0.25, 0.0886], ["As", "4c", 0.2896, 0.25, 0.434], ["As", "4c", 0.4852, 0.25, 0.7785], ["As", "8d", 0.2439, 0.5812, 0.2275], ["Se", "4c", 0.0945, 0.25, 0.5936], ["Se", "4c", 0.3918, 0.25, 0.57], ["Se", "8d", 0.1151, 0.5117, 0.3372], ["Se", "8d", 0.1396, 0.0085, 0.8545]], "relaxed_in": "r²SCAN+rVV10", "starting_structure": "a calculated one from the Materials Project"}, "values": {"r²SCAN_gap_without_the_coupling_eV": 1.7, "r²SCAN_gap_with_the_coupling_eV": 1.67, "valence_top_at": "near k = (0.5, 0.08, 0)", "conduction_bottom_at": "Γ", "valence_spin_splitting_meV": 0, "valence_spin_splitting_coefficient_α_eV_Å": 0, "conduction_spin_splitting_meV": 0, "conduction_spin_splitting_coefficient_α_eV_Å": 0}, "ground_state": {"method": "r²SCAN+rVV10", "program": "dft", "energy_above_hull_meV_per_atom": 0, "magnetic_order": "none"}, "notes_on_the_results": {"notes": ["Without the coupling, neither edge is a threefold level that lies clear of the other bands, so no split-off energy is given."]}, "run_times": {"this_property": ["r²SCAN single point, 2 runs (48 atoms): 22 s (12 k-points) and 33 s (45 k-points) on 16 vCPUs (AMD EPYC).", "r²SCAN single point with band energies, 2 runs (48 atoms, 12 k-points): 90 s (bands at 65 k-points) and 1.9 min (bands at 57 k-points) on 16 vCPUs (AMD EPYC).", "r²SCAN+SOC single point with band energies (48 atoms, 12 k-points, with a search for the band edges over many further k-points): 75 s on 16 vCPUs (AMD EPYC).", "Together these used 89 vCPU-minutes."]}}